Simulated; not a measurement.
{"formula": "FeRh4Zn2In", "space_group": "P4/mmm", "property": "relaxed structure and formation energy", "method": {"name": "r²SCAN", "program": "dft", "known_error": "On magnetic metals in our tests, it missed measured formation enthalpies by 0.08 eV per atom and volumes by 2% on average. Its competing phases and elements may have used any of our builds. Put on one zero, their energies agreed within 0.13 meV per atom in nine of ten, but about one magnetic run in fifty ended in another state."}, "notes": ["A learned potential took the relaxation's first steps, and DFT finished it. No distortion of lower symmetry was looked for, except any that an order of spins or orbitals brings, so the crystal may be unstable against one.", "The hull is built from a list of measured and predicted phases of these elements, in the same method. Most of those were relaxed by a learned potential and then loosely by DFT, which in a few left the potential's cell as it was.", "In our tests the cohesive energies of 22 transition metals missed by 0.4 eV per atom on average, and a compound carries its elements' errors in proportion.", "The states at the Fermi level are averaged over about 0.1 eV.", "A label such as Zn1 counts that element's sites, in the structure's order.", "Our list of phases has no other structure of this formula, so none was compared.", "r²SCAN puts the magnetic metals Cr, Fe and Co too low in energy beside many of their compounds, so one that has been made can seem unstable, most of all where that element is among its competing phases. In our tests, the formation energies of CoSb, Co₂P, Zr₂Co, HfCo₂, FeGe, FeSi and Cr₃Si lay about 0.1 to 0.2 eV per atom above measured ones, but those of Pt's alloys with Cr or Fe (CrPt₃, FePt, FePt₃ and Fe₃Pt) lay about as far below.", "r²SCAN can give a metal moments that are too large, or that the real one lacks, and can choose the wrong order."], "structure": {"cell": {"a": 4.286, "c": 6.14}, "sites": [["Fe", "1a", 0, 0, 0], ["Rh", "4i", 0, 0.5, 0.2383], ["Zn", "1b", 0, 0, 0.5], ["Zn", "1c", 0.5, 0.5, 0], ["In", "1d", 0.5, 0.5, 0.5]], "relaxed_in": "r²SCAN", "before_relaxation": {"source": "a calculated one from the Open Quantum Materials Database", "space_group": "P4/mmm", "cell": {"a": 4.336, "c": 6.177}, "sites": [["Fe", "1a", 0, 0, 0], ["Rh", "4i", 0, 0.5, 0.2373], ["Zn", "1b", 0, 0, 0.5], ["Zn", "1c", 0.5, 0.5, 0], ["In", "1d", 0.5, 0.5, 0.5]]}}, "values": {"formation_energy_eV_per_atom": -0.428, "energy_above_hull_meV_per_atom": 25, "cohesive_energy_eV_per_atom": 4.4, "band_gap_eV": 0.0, "states_at_fermi_level_per_eV_per_atom": 0.35, "unenhanced_sommerfeld_coefficient_mJ_per_K2_per_mol_of_atoms": 0.82, "density_g_per_cm3": 10.5, "volume_Å3_per_atom": 14.1, "magnetic_order": "ferromagnetic", "kind_of_order_is_decided_in_this_method": true, "net_moment_μB_per_formula_unit": 4.56, "dimensions_of_bonding": 3, "is_polar": false, "nearest_neighbours_Å": {"Fe–Rh": 2.6, "Rh–Zn": 2.6, "Rh–In": 2.68}, "neighbours": {"Fe": "8 Rh at 2.60 Å and 6 Zn (4 at 3.03 and 2 at 3.07 Å)", "Rh": "2 Fe at 2.60 Å, 4 Zn (2 at 2.60 and 2 at 2.68 Å), 2 In at 2.68 Å and 5 Rh (1 at 2.93 and 4 at 3.03 Å)", "Zn1": "8 Rh at 2.68 Å, 4 In at 3.03 Å and 2 Fe at 3.07 Å", "Zn2": "8 Rh at 2.60 Å, 4 Fe at 3.03 Å and 2 In at 3.07 Å", "In": "8 Rh at 2.68 Å and 6 Zn (4 at 3.03 and 2 at 3.07 Å)"}, "lowest_mixture_of_other_formulas": [{"formula": "FeRh2Zn", "space_group": "Fm-3m", "share_of_atoms": 0.5, "formation_energy_eV_per_atom": -0.398, "structure_is_from": "the Materials Project"}, {"formula": "Rh2ZnIn", "space_group": "Fm-3m", "share_of_atoms": 0.5, "formation_energy_eV_per_atom": -0.507, "structure_is_from": "the Materials Project"}], "energy_above_that_mixture_meV_per_atom": 25}, "notes_on_the_results": {"notes": ["The formation energy is relative to ferromagnetic bcc Fe, fcc Rh, hcp Zn and tetragonal In."]}, "run_times": {"relaxation_and_ground_state": ["The learned potential PET-OMat, first guess at the structure, which DFT may not use (8 atoms): 10 s on 4 vCPUs (AMD EPYC).", "r²SCAN single point, 11 runs: from 9 s (8 atoms, 72 k-points, spin-polarised) to 30 s (8 atoms, 768 k-points, spin-polarised) on 4 vCPUs (AMD EPYC), summing to 3.3 min.", "r²SCAN single point, 5 runs (spin-polarised): from 13 s (16 atoms, 384 k-points) to 51 s (32 atoms, 196 k-points) on 16 vCPUs (AMD EPYC), summing to 1.9 min.", "r²SCAN relaxation, 4 runs (spin-polarised): from 11 s (8 atoms, 360 k-points, 6 steps) to 55 s (32 atoms, 196 k-points, 4 steps) on 16 vCPUs (AMD EPYC), summing to 1.8 min.", "r²SCAN single point with band energies (8 atoms, 768 k-points, bands at 193 k-points, spin-polarised): 12 s on 16 vCPUs (AMD EPYC).", "Together these used 75 vCPU-minutes."]}}